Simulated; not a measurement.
{"material": "amorphous Si₅₂La₃₅Al₁₃ oxynitride with 37% N", "nominal_atomic_percent": {"Al": 5.23, "La": 14.08, "N": 22.11, "O": 37.65, "Si": 20.92}, "how_its_cells_were_made": "The learned potential PET-MAD-S 1.6 cooled 6 melts of about 99 atoms (starting temperature 3800 to 4300 K) at 84 to 95 K/ps, with its pressure corrected to DFT's, to 45% of their starting temperature, and then to 300 K in a few ps. VASP, in r²SCAN+rVV10 without spin, then relaxed each glass's atoms and volume at 0 K. Springs kept the hot anions from pairing. So fast a quench leaves more disorder than a real glass has, and the composition may really crystallise or unmix.", "cell": "Number 2 of 6. One cell's values scatter about the glass's.", "atoms_in_the_cell": {"Al": 5, "La": 14, "N": 23, "O": 38, "Si": 22}, "structure": {"method": "A learned potential's quench, last relaxed in r²SCAN+rVV10 by our DFT code.", "cubic_cell_side_angstrom": 11.17, "positions_angstrom": {"Al": [[1.2, 6.85, 5.93], [8.94, 1.69, 0.58], [5.79, 5.85, 3.99], [2.17, 10.01, 5.13], [1.0, 0.58, 10.87]], "La": [[0.64, 4.45, 11.11], [7.88, 5.08, 0.38], [4.26, 8.3, 7.08], [4.87, 10.65, 10.84], [6.23, 5.26, 7.38], [3.64, 6.06, 0.87], [10.38, 10.57, 2.49], [9.61, 7.32, 8.89], [5.23, 8.83, 2.7], [8.74, 2.25, 5.91], [9.46, 11.11, 8.64], [4.67, 2.34, 4.86], [3.86, 3.11, 9.36], [1.18, 2.15, 4.82]], "N": [[6.56, 0.72, 9.25], [0.47, 8.66, 1.68], [5.82, 0.73, 6.42], [4.48, 6.56, 8.5], [2.35, 5.81, 6.94], [9.09, 4.51, 7.06], [2.94, 1.65, 2.93], [7.84, 7.92, 3.84], [10.43, 1.56, 3.62], [1.12, 0.86, 8.88], [7.31, 5.46, 2.79], [9.98, 6.41, 2.31], [8.68, 2.33, 8.65], [8.09, 7.11, 6.69], [7.38, 2.5, 11.15], [4.49, 1.92, 0.44], [2.46, 5.04, 9.86], [6.41, 2.54, 2.55], [3.92, 0.85, 8.55], [1.8, 10.92, 1.34], [1.98, 2.94, 7.19], [3.47, 8.68, 0.94], [6.2, 4.17, 4.81]], "O": [[8.52, 9.37, 9.8], [5.35, 9.82, 8.32], [1.8, 7.48, 8.95], [5.62, 4.41, 0.62], [10.69, 6.89, 10.88], [4.68, 6.59, 2.91], [2.91, 3.96, 1.45], [8.28, 0.59, 1.82], [3.43, 10.18, 3.79], [9.31, 5.72, 4.66], [5.7, 11.11, 2.17], [7.69, 7.08, 10.5], [10.79, 1.73, 6.81], [2.86, 3.88, 4.9], [6.49, 9.13, 0.54], [1.79, 2.13, 0.19], [0.05, 4.11, 3.22], [7.25, 0.51, 4.24], [9.34, 4.88, 9.75], [0.91, 6.37, 4.3], [6.52, 9.36, 5.62], [1.32, 9.71, 10.48], [4.36, 3.88, 6.98], [9.7, 3.15, 1.32], [11.01, 9.21, 8.4], [9.07, 8.58, 1.06], [2.37, 0.18, 6.29], [10.75, 6.7, 6.71], [1.29, 5.92, 1.68], [2.52, 9.79, 8.24], [1.16, 10.88, 3.96], [6.25, 3.56, 8.99], [1.99, 8.46, 5.81], [10.34, 0.71, 11.17], [8.44, 11.05, 6.45], [5.78, 6.99, 5.4], [11.08, 3.38, 8.87], [8.65, 3.37, 3.75]], "Si": [[1.87, 9.24, 0.92], [8.61, 6.48, 3.38], [1.31, 9.0, 9.0], [7.86, 8.6, 11.08], [3.04, 2.37, 1.33], [10.04, 3.0, 2.92], [2.82, 4.24, 6.5], [7.26, 7.87, 5.41], [0.33, 5.76, 2.97], [9.34, 5.99, 6.24], [7.14, 3.87, 3.44], [2.49, 0.25, 7.96], [2.45, 0.05, 2.86], [6.9, 0.85, 2.66], [5.87, 2.81, 0.87], [9.49, 3.81, 8.55], [7.17, 2.26, 9.44], [6.99, 10.93, 5.73], [0.69, 2.26, 7.96], [10.46, 7.61, 1.14], [2.8, 6.14, 8.62], [5.46, 0.28, 8.04]]}}, "density": {"method": "The volume that VASP's r²SCAN+rVV10 gave after the learned potential's quench.", "known_error": "It was 4% from the measured density (root mean square) in 45 oxide glasses and dense films.", "g_per_cm3": 4.32}, "thermal_conductivity": {"method": "Calculated by the harmonic theory of Allen and Feldman, in r²SCAN+rVV10 without spin, by our plane-wave PAW DFT code. That relaxed the cell's atoms again at its volume, to 0.003 eV/Å, and found its force constants by perturbation theory, at 500 eV and Γ. They were interpolated to 4×4×4 wavevectors, with the long-ranged forces of the Born charges. A mode's diffusivity sums its couplings to the others by the heat flux, and we gave that sum's delta function a Gaussian's standard deviation of 1.3 meV, which is four spacings of the lower half of the modes. The modes have Bose–Einstein statistics, and the structure is frozen at every temperature. Anharmonicity, the long free paths of sound waves, any electrons' heat and a film's interfaces are left out.", "known_error": "It usually reads low, and it failed its check on films. For about 55 bulk oxide glasses at room temperature, it gave a median 0.8 of the measured value, and 0.65 to 1.1 for eight in ten. About a quarter of those were measured as diffusivities, which we multiplied by our own heat capacities. For 19 oxide and nitride films the median was 0.8 too, but that range was 0.5 to 1.6, and it predicted the changes between one laboratory's films no better than assuming none. In–Zn and In–Ga–Zn oxides read 0.45 to 0.75, and no oxide of Hf or Zr could be checked. Other temperatures are nearly unchecked, and the cold values can be much lower still, as Si₃N₄'s was at 100 K.", "at_300_k_w_per_m_k": 0.745, "along_x_y_and_z_at_300_k_w_per_m_k": [0.67, 0.818, 0.746], "by_temperature_w_per_m_k": {"100 K": 0.353, "150 K": 0.499, "200 K": 0.607, "250 K": 0.686, "300 K": 0.745, "400 K": 0.823, "500 K": 0.87, "600 K": 0.9}}, "dielectric_response": {"method": "Perturbation theory in r²SCAN+rVV10 by our DFT code, on a shifted 2×2×2 mesh, with the ions' part from the harmonic modes at Γ. One soft mode can dominate that part in a cell.", "known_error": "These weren't themselves checked against measurements. In 356 oxide cells both constants were a median 2% above those of a method in VASP, whose static constant erred by about 25% against measured oxides. That one was 1.6 to 1.8 times too high for five of nine films with much La or Zr, and only 0.4 to 0.6 of the four highest measured constants, those of Nb₂O₅, SrTa₂O₆, LaLuO₃ and a bismuth borate.", "electronic_dielectric_constant": 3.77, "static_dielectric_constant": 13.7, "mean_born_charges_e": {"Al": 2.85, "La": 3.97, "N": -2.53, "O": -2.14, "Si": 3.17}}, "run_times": ["r²SCAN+rVV10 relaxation, perturbation theory with a field and Allen–Feldman sums in our DFT code (102 atoms): 535 s on 16 vCPUs (AMD EPYC)."]}